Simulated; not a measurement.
{"formula": "Te2O5", "space_group": "P2_1", "property": "spontaneous polarisation and its reversal", "method": {"name": "r²SCAN, by the Berry phase along a path from a relaxed non-polar structure, at 0 K", "program": "The DFT code, with our own scripts for that structure, the path, the branch and the barrier", "known_error": "No measurement tests this route's polarisation, but those of 22 ferroelectric phases were typically 28% from the measured ones in our tests."}, "notes": ["The polarisation by this route is the change from the reference, a non-polar structure halfway to the reversed crystal, on the one branch that the Berry phase follows over 10 points of a path from there to the crystal, which are interpolated and not relaxed. It is the charge that this route carries, and one that moves other atoms, or turns whole molecules, can give another size or the opposite sign.", "The reference was relaxed with its symmetry held, and is given with its own axes, origin and order of sites.", "The ideal field comes from the path's steepest slope of the energy against the polarisation, with the whole crystal turning over at once. Real crystals switch at far lower fields, by moving the walls between domains, if they don't break down first.", "The values leave out spin–orbit coupling.", "The remaining notes are on the crystal's structure and ground state.", "The gap in r²SCAN is typically 20 to 30% too narrow, by our tests."], "caution": "Some of these results are doubtful; see the notes after them.", "values": {"spontaneous_polarisation_μC_per_cm2": null, "switching_barrier_upper_bound_meV_per_atom": 621, "polar_well_depth_upper_bound_meV_per_atom": 61.2, "ideal_switching_field_upper_bound_MV_per_cm": 638, "polarisation_by_this_route_μC_per_cm2": 63.9, "its_components_along_the_axes_μC_per_cm2": {"b": 63.9}, "quanta_between_branches_μC_per_cm2": {"b": 38.0}, "shifts_along_the_polarisation_Å": {"Te1": 0.54, "Te2": 0.0, "O1": -0.17, "O2": -0.18, "O3": -0.04, "O4": 0.29, "O5": 0.11}, "reference_band_gap_eV": 2.87, "reference_energy_above_the_crystal_meV_per_atom": 61.2, "reference_structure": {"space_group": "P-1", "cell": {"a": 5.038, "b": 6.374, "c": 7.416, "alpha": 100.35, "beta": 94.68, "gamma": 98.19}, "sites": [["Te", "2i", 0.1181, 0.3843, 0.1492], ["Te", "2i", 0.224, 0.8679, 0.4969], ["O", "2i", 0.0988, 0.6735, 0.6409], ["O", "2i", 0.1007, 0.1126, 0.6541], ["O", "2i", 0.2186, 0.5514, 0.9419], ["O", "2i", 0.3046, 0.639, 0.3139], ["O", "2i", 0.4227, 0.0766, 0.3661]]}}, "structure": {"cell": {"a": 5.411, "b": 4.73, "c": 8.028, "beta": 103.82}, "sites": [["Te", "2a", 0.1379, 0, 0.3785], ["Te", "2a", 0.2562, 0.3864, 0.0106], ["O", "2a", 0.0335, 0.6474, 0.0966], ["O", "2a", 0.1222, 0.347, 0.4884], ["O", "2a", 0.1676, 0.5795, 0.7931], ["O", "2a", 0.333, 0.2075, 0.2237], ["O", "2a", 0.4694, 0.1466, 0.9084]], "relaxed_in": "r²SCAN", "starting_structure": "a measured one from the Crystallography Open Database"}, "ground_state": {"method": "r²SCAN", "program": "dft", "energy_above_hull_meV_per_atom": 0, "magnetic_order": "none"}, "notes_on_the_results": {"notes": ["The polarisation is given as this route's and not as the crystal's, since a path with a barrier of over 300 meV per atom doesn't show that a field could reverse the crystal.", "The shifts of the crystal's sites run from the reference to the crystal, and are measured from the mean of the O atoms. The largest shift in any direction is 1.33 Å, of Te.", "The path has a hump, 42% of the way from the crystal to the reference. It may be far smaller or absent on a better path, and another route could be easier. Without the hump, the barrier would be the reference's own height.", "The path has a gap at every point that was calculated.", "Another reference, in space group P2_1/c, lies 373 meV per atom above the crystal. It gives no polarisation, since it has no gap, or one under 0.15 eV, in r²SCAN (whose gaps are usually too narrow).", "Of three possible references that were found, DFT was given only the two that a learned potential, PET-OMat, chose after relaxing each itself. No value here is the potential's."]}, "run_times": {"this_property": ["The learned potential PET-OMat, screening of polarisation-switching paths (14 atoms, 3 paths): 25 s on 4 vCPUs (AMD EPYC).", "r²SCAN relaxation, 3 runs (14 atoms): from 7 s (45 k-points, 2 steps) to 51 s (48 k-points, 24 steps) on 16 vCPUs (Intel Xeon), summing to 78 s.", "r²SCAN single point (14 atoms, 192 k-points): 13 s on 4 vCPUs (Intel Xeon).", "r²SCAN single point (14 atoms, 180 k-points): 9 s on 16 vCPUs (Intel Xeon).", "r²SCAN relaxation, unconverged (14 atoms, 60 k-points, 31 steps): 97 s on 16 vCPUs (Intel Xeon).", "r²SCAN single point with band energies, 5 runs (14 atoms): from 8 s (120 k-points, bands at 88 k-points) to 39 s (120 k-points, bands at 1,159 k-points) on 16 vCPUs (Intel Xeon), summing to 76 s.", "r²SCAN single point with band energies, 3 runs (14 atoms): from 11 s (45 k-points, bands at 15 k-points) to 15 s (120 k-points, bands at 38 k-points) on 4 vCPUs (Intel Xeon), summing to 40 s.", "r²SCAN single point with Berry-phase polarisation, 11 runs (14 atoms, 210 k-points): 33 to 61 s each on 16 vCPUs (Intel Xeon), summing to 9.0 min.", "r²SCAN single point with Berry-phase polarisation (14 atoms, 210 k-points): 89 s on 4 vCPUs (Intel Xeon).", "Together these used 3.7 vCPU-hours."]}}